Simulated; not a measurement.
{"formula": "Ru2VSi", "space_group": "Fm-3m", "property": "relaxed structure and ground state", "method": {"name": "vdW-DF3-opt2", "program": "VASP 6.6.1", "in_general": "The crystal is relaxed with density functional theory in VASP, a plane-wave PAW code, using vdW-DF3-opt2, a nonlocal van der Waals functional, with spin. DFT starts from a learned potential's guess (PET-MAD or PET-OMat) where that lies near the starting structure, and from the starting structure too where the guess goes far. A few collinear magnetic orders are tried wherever a moment survives, and the relaxation keeps the starting symmetry unless such an order lowers it. All this is at 0 K, for perfectly ordered crystals, without zero-point energy, spin–orbit coupling or a Hubbard U. VASP gives the energies, forces and stresses, and our own optimiser moves the atoms and the cell, with the stress corrected for the finite cutoff.", "caveats": ["This functional's exchange is a GGA's, which makes a magnetic insulator's gap far too narrow, or closes it. In our test rev-vdW-DF2 gave NiCl₂ 1.0 eV, where HSE06 gave 4.2."]}, "notes": ["This functional's exchange is a GGA's, which makes a magnetic insulator's gap far too narrow, or closes it. In our test rev-vdW-DF2 gave NiCl₂ 1.0 eV, where HSE06 gave 4.2."], "structure": {"cell": {"a": 5.902}, "sites": [["Ru", "8c", 0.25, 0.25, 0.25], ["V", "4a", 0, 0, 0], ["Si", "4b", 0.5, 0.5, 0.5]], "relaxed_in": "vdW-DF3-opt2", "starting_structure": "a calculated one from the Materials Project", "before_relaxation": {"space_group": "Fm-3m", "cell": {"a": 5.907}, "sites": [["Ru", "8c", 0.25, 0.25, 0.25], ["V", "4a", 0, 0, 0], ["Si", "4b", 0.5, 0.5, 0.5]]}}, "values": {"volume_Å3_per_atom": 12.85, "density_g_per_cm3": 9.08, "formation_energy_eV_per_atom": -0.539, "band_gap_eV": 0.0, "magnetic_order": "antiferromagnetic", "net_spin_moment_μB_per_formula_unit": 0.0, "largest_atomic_spin_moment_μB": 0.78}, "notes_on_the_results": {"notes": ["Relaxed Ru₂VSi: space group Fm-3m, 4 atoms in the primitive cell, 12.85 Å³ per atom, 9.08 g/cm³", "Neighbours: Ru has 4 V at 2.56 Å, 4 Si at 2.56 Å and 6 Ru at 2.95 Å. V has 8 Ru at 2.56 Å and 6 Si at 2.95 Å. Si has 8 Ru at 2.56 Å and 6 V at 2.95 Å.", "Formation energy: −0.539 eV per atom, from hcp Ru (space group P6_3/mmc), bcc V (space group Im-3m) and Si (space group Fd-3m).", "Magnetism: antiferromagnetic, with no net moment. Spins are opposed in 2/3 of the V–V pairs at 4.17 Å and in none at 5.90 Å. The spins form alternating (100) layers, 3.0 Å apart. The moments within atomic spheres, whose radii are about 0.4 of each atom's shortest bond and so grow with it, are V ±0.78 μB.", "This is the lowest state found from five collinear starts. On the structure relaxed from parallel spins, rougher runs with fewer k-points give the states these energies in meV per V, by the share of V–V pairs that are opposed: this order (2/3 at 4.18 Å and none at 5.91 Å), −11.5; half at 4.18 Å and all at 5.91 Å, −0.4; parallel, 0; 2/3 at 4.18 Å and 1/3 at 5.91 Å, +2.1. With each relaxed and with the full k-points, this state lies 11.3 meV per V below parallel spins. The list leaves out the state without moments, which lies at +40.", "Band gap (vdW-DF3-opt2): none, so it is a metal. The density of states at the Fermi level, averaged over about 0.1 eV, is 0.59 per eV per atom."]}, "run_times": {"this_calculation": ["The learned potential PET-OMat, first guess at the structure, which DFT may not use (4 atoms): 7 s on 4 vCPUs (Intel Xeon).", "VASP, vdW-DF3-opt2 single point, 8 runs: from 21 s (4 atoms, 432 k-points, light settings) to 4.3 min (8 atoms, 1,372 k-points, spin-polarised) on 16 vCPUs, summing to 10 min.", "VASP, vdW-DF3-opt2 single point (16 atoms, 128 k-points, spin-polarised, light settings): 3.4 min on 32 vCPUs (Intel Xeon).", "The learned potential PET-OMat, finite-difference Hessian to precondition DFT's relaxation, 3 runs: from 9 s to 11 s (both of those: 4 atoms) on 4 vCPUs (Intel Xeon), summing to 30 s.", "VASP, vdW-DF3-opt2 relaxation, 4 runs (spin-polarised): from 1.7 min (4 atoms, 7×7×7 k-mesh, 3 steps) to 14 min (8 atoms, 1,372 k-points, 4 steps) on 16 vCPUs (Intel Xeon), summing to 23 min.", "VASP, vdW-DF3-opt2 single point with band energies (8 atoms, 1,372 k-points, bands at 123 k-points, spin-polarised): 6.7 min on 16 vCPUs (AMD EPYC).", "Together these used 12 vCPU-hours."]}}